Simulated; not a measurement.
{"formula": "YbAgGa2", "space_group": "Pnma", "property": "Bader charges", "method": {"name": "r²SCAN, with Bader's analysis of the density", "program": "our DFT code", "known_error": "In our tests on over 100 crystals, our DFT code's and VASP's mean charges of an element differed by 0.01 e in the median, and by about 0.3 e at most, in perchlorates, where our DFT code's match a calculation with all the electrons."}, "notes": ["Sites are numbered by element in the order of the structure's list, and are given only where an element's atoms differ by 0.05 e or more.", "A Bader charge is not an oxidation state: in a salt it's usually smaller, and in an alloy it also counts how the atoms share the space.", "Our own script averages the atoms' charges, and gives any maximum of the density on a bond between two like atoms of a non-metal or metalloid to those atoms.", "Electrons between the atoms, as in an electride, count as an atom's unless the density has a maximum there.", "The values leave out spin–orbit coupling.", "The remaining notes are on the crystal's structure and ground state.", "r²SCAN binds trivalent Yb too weakly, by about 0.6 eV for each Yb atom beyond its usual error, and divalent YbCl₂ by 0.4, in our tests against measurement. It also puts Yb's filled 4f levels too high, which narrows the gap of a compound of divalent Yb or closes it."], "caution": "The crystal's structure or ground state is in some doubt; see the notes after the results.", "structure": {"cell": {"a": 6.959, "b": 4.3, "c": 10.246}, "sites": [["Yb", "4c", 0.2185, 0.25, 0.1721], ["Ag", "4c", 0.4608, 0.25, 0.9017], ["Ga", "4c", 0.0774, 0.25, 0.8495], ["Ga", "4c", 0.296, 0.25, 0.4641]], "relaxed_in": "r²SCAN", "starting_structure": "a calculated one from the Open Quantum Materials Database"}, "values": {"mean_charges_e": {"Yb": 1.38, "Ag": -0.54, "Ga": -0.42}, "charges_of_unlike_sites_e": {"Ga1": -0.45, "Ga2": -0.39}, "mean_basin_volumes_Å3": {"Yb": 16.4, "Ag": 21.7, "Ga": 19.3}}, "ground_state": {"method": "r²SCAN", "program": "our DFT code", "energy_above_hull_meV_per_atom": 0, "magnetic_order": "none"}, "notes_on_the_results": {"notes": ["The remaining notes are on the crystal's structure and ground state.", "Spin–orbit coupling takes the ground state's density of states at the Fermi level from 0.64 to 1.79 per eV per atom. So large a change may come from a sharp peak, and is then unreliable."]}, "run_times": {"this_property": ["Our DFT code, r²SCAN single point with Bader charges (16 atoms, 288 k-points): 34 s on 16 vCPUs (AMD EPYC)."]}}